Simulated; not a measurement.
{"formula": "Na2BaSi2O6", "space_group": "P2_1", "property": "lattice thermal conductivity", "of": {"temperature_K": 600}, "method": {"name": "the phonons' Boltzmann equation with three-phonon, four-phonon and isotope scattering, and wave-like tunnelling between branches, on forces from r²SCAN", "program": "The DFT code, phono3py 4.13 and FourPhonon 1.3, with our own scripts for the force constants", "known_error": "In our tests near 300 K, some in PBEsol, crystals that were too anharmonic for this method or had imaginary modes came out at 0.3 to 4 times the measured value."}, "notes": ["An element's sites are numbered in the order in which the structure lists them.", "Wavevectors q are in the reciprocal axes of the conventional cell.", "The remaining notes are on the crystal's structure and ground state.", "The gap in r²SCAN is typically 20 to 30% too narrow, by our tests."], "caution": "Some of these results are doubtful; see the notes after them.", "values": {"conductivity_W_per_m_K": null}, "structure": {"cell": {"a": 5.708, "b": 4.77, "c": 11.366, "beta": 91.47}, "sites": [["Na", "2a", 0.1818, -0.0022, 0.4851], ["Na", "2a", 0.3006, 0.5, 0.3211], ["Ba", "2a", 0.2518, 1.0121, 0.0971], ["Si", "2a", 0.2206, 0.9488, 0.8042], ["Si", "2a", 0.3218, 0.4567, 0.652], ["O", "2a", 0.0128, 0.5282, 0.1276], ["O", "2a", 0.1739, 0.6247, 0.7549], ["O", "2a", 0.2248, 0.5182, 0.5214], ["O", "2a", 0.2532, 0.1224, 0.679], ["O", "2a", 0.4024, 0.002, 0.3221], ["O", "2a", 0.4572, 0.9756, 0.8826]], "relaxed_in": "r²SCAN", "starting_structure": "a measured one from the Crystallography Open Database"}, "ground_state": {"method": "r²SCAN", "program": "dft", "energy_above_hull_meV_per_atom": 8, "magnetic_order": "none"}, "notes_on_the_results": {"notes": ["The conductivity isn't settled, since at 600 K the calculated widths of its phonons are on average 9.3% of their frequencies, and we trust this perturbation theory only up to 8%. Without four-phonon scattering, whose calculated rates are unsure once they are so high, the mean width would be 5.4%. The fitted force constants give no imaginary phonon.", "The solution itself came to 1.10 W/(m K), as a mean over directions. That and the figures below may be far off, and count as no values. In our tests, crystals that were too anharmonic mostly came out at 0.4 to 0.9 times their measured conductivities, but CuI at 4 times. The force constants were fitted to the forces in 142 randomly displaced supercells, with Born charges found by perturbation theory with r²SCAN.", "By direction, the solution came to 0.78 W/(m K) along a, 1.57 along b and 0.97 along c, and its principal values are 0.76, 0.98 and 1.57. The lowest lies 15° from the normal to b and c.", "The heat capacity is 2.64 MJ/(m³ K). In displacements as large as classical thermal motion's, the cubic forces are 22% of the harmonic ones. The strongest bonds set that figure, which says little of a loosely held atom. Over all the modes, most of which carry little heat, the phonons' widths are on average 9.3% of their frequencies, and would be 5.4% without four-phonon scattering. Four-phonon collisions make 30% of the scattering of those that carry the heat.", "Half of the heat is carried by phonons below 67 cm⁻¹, and nine tenths below 709, in a spectrum that reaches 1095 and whose widest gap runs from 745 to 884. Half is carried by free paths of over 1.4 nm, in modes that hold 1.8% of the heat capacity. Half is carried by phonons that are faster than 2.3 km/s, and half by those that live longer than 0.75 ps. These medians follow whichever modes still carry the heat, so more scattering can raise them. Those figures are of the mean over directions. In the worst one, half of the heat is carried by modes that hold 0.37% of the heat capacity, and the carriers' velocities have a median component that way of 1.5 km/s, and their lifetimes a median of 1.3 ps. In the best, those are 3.3%, 2.0 km/s and 0.43 ps.", "By frequency, in steps of 100 cm⁻¹ from zero, the shares of the heat are 58, 6, 3, 2, 5, 6, 8, 3, 1 and 4%, with 4% above 1000. By branch, counted from the lowest at each wavevector, the first 6 carry 12, 24, 11, 6, 4 and 2%, and the other 60 together 42%.", "These are the 8 modes with the largest shares of the heat on this mesh of 405 wavevectors, each with its number of equivalent wavevectors, its frequency, speed and lifetime, and their joint share: branch 2 at q = (0, 0, 1/5), ×2, 21 cm⁻¹, 3.3 km/s, 26 ps, 5.6%; branch 2 at q = (0, 1/9, 0), ×2, 28 cm⁻¹, 3.7 km/s, 11 ps, 4.3%; branch 3 at q = (0, 0, 1/5), ×2, 32 cm⁻¹, 5.2 km/s, 4.3 ps, 2.3%; branch 2 at q = (1/9, 1/9, 0), ×4, 31 cm⁻¹, 3.1 km/s, 4.6 ps, 1.9%; branch 2 at q = (1/9, 0, 0), ×2, 19 cm⁻¹, 3.0 km/s, 8.3 ps, 1.6%; branch 3 at q = (1/9, 0, 0), ×2, 31 cm⁻¹, 4.5 km/s, 3.6 ps, 1.6%; branch 2 at q = (1/9, 0, −1/5), ×2, 30 cm⁻¹, 3.3 km/s, 6.5 ps, 1.4%; branch 1 at q = (0, 0, 1/5), ×2, 12 cm⁻¹, 2.3 km/s, 12 ps, 1.3%. The modes nearest Γ also stand for the longer waves that the mesh misses, so their shares, and those of the lowest frequencies, depend on the mesh. The four-phonon rates are sampled at random, so the lifetime and share of a mode that is scattered mostly that way can be far off.", "It would be 25% higher without four-phonon scattering, the same with one isotope of each element, and the same by relaxation times, which treat every collision as resisting the flow. Tunnelling between modes gives 53% of it, or 0.59 W/(m K), which is left out of the shares of the heat above. Our own correction for the longest sound waves, which phono3py's mesh samples poorly, gives 6% of the conductivity. In grains of 100 nm, whose walls scatter every phonon, it is 1.06 W/(m K), or 96% as much. That includes 0.59 W/(m K) of tunnelling, which was calculated again with the walls' scattering added to the modes' widths. Of the heat in those grains, tunnelling aside, half is carried below 82 cm⁻¹ and nine tenths below 722, and the lowest three branches carry 42%. With tunnelling, the conductivity within such a grain is 0.75 W/(m K) along a, 1.52 along b and 0.89 along c. Tunnelling isn't calculated again for the mean values without four-phonon scattering and with one isotope of each element, but is held at 0.59 W/(m K).", "By the fitted force constants, the lowest optical mode at Γ is 53 cm⁻¹, moving the atoms mostly along a, with 40% of its kinetic energy on O (12% on O1), 34% on Ba and 17% on Na; and the lowest mode of the waves that double the cell, at q = (0, 0, 1/2), is 31 cm⁻¹, moving the atoms mostly along a, with 70% of its kinetic energy on Ba and 21% on O. Under 40 cm⁻¹ the fit can be off by tens of cm⁻¹, and can hide a weak instability. A mode can be low because its atoms are heavy, so these shares needn't show which atom is held most loosely.", "At 600 K its phonons are strongly damped. Heat then also shifts their frequencies, which is left out, and can change the value by a third or more.", "A separate calculation of its harmonic spectrum, by frozen waves, found no imaginary mode at its own wavevectors."]}, "run_times": {"this_property": ["Drawing of randomly displaced supercells: 3 s on 4 vCPUs (AMD EPYC).", "r²SCAN single point, 120 runs: from 7 s (88 atoms, 3 k-points) to 23 s (110 atoms, 6 k-points) on 16 vCPUs (AMD EPYC), summing to 23 min.", "r²SCAN single point, 26 runs: from 14 s (66 atoms, 3 k-points) to 24 s (88 atoms, 2 k-points) on 4 vCPUs (AMD EPYC), summing to 8.4 min.", "r²SCAN DFPT permittivity and Born charges with their ground state (22 atoms, 32 k-points, further k-points of its own for the field's response): 4 s on one H100 GPU.", "phono3py and FourPhonon, phonon Boltzmann transport with three-phonon scattering and randomly sampled four-phonon processes, after a fit of force constants to given forces (22 atoms, 405 three-phonon q-points): 17 min on 16 vCPUs (AMD EPYC).", "Together these used 11 vCPU-hours and 4 s of an H100."]}}